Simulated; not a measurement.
{"formula": "BaAgInSn2", "space_group": "I-4m2", "property": "plasma frequency and Fermi velocity", "method": {"name": "r²SCAN", "program": "The DFT code and BoltzTraP2 26.3.1", "known_error": "In our tests on 28 metals, its plasma frequencies missed the measured ones by 13% in the median and were mostly too high, most of all in the magnets Fe and FeSn, at 1.7 and 2.6 times the measured."}, "notes": ["BoltzTraP2 interpolated the bands from 2326 irreducible k-points. The sums over the Fermi surface are at 300 K, without spin–orbit coupling. The plasma frequency is Drude's, unscreened. All electrons are taken to have one mean free path λ, which isn't calculated. Correlations that make electrons heavier are left out."], "caution": "The crystal's structure or ground state is in some doubt; see the notes after the results.", "values": {"plasma_frequency_eV": 2.76, "rms_fermi_velocity_1e5_m_per_s": 6.35, "resistivity_times_mean_free_path_1e-16_ohm_m2": 44.2, "lowest_plasma_frequency_eV": 2.47, "highest_plasma_frequency_eV": 2.89, "resistivity_times_mean_free_path_along_best_axis_1e-16_ohm_m2": 41.3, "resistivity_times_mean_free_path_along_worst_axis_1e-16_ohm_m2": 51.4}, "structure": {"cell": {"a": 4.974, "c": 11.769}, "sites": [["Ba", "2a", 0, 0, 0], ["Ag", "2c", 0, 0.5, 0.25], ["In", "2d", 0, 0.5, 0.75], ["Sn", "4e", 0, 0, 0.379]], "relaxed_in": "r²SCAN", "starting_structure": "a calculated one from the Alexandria database"}, "ground_state": {"method": "r²SCAN", "program": "dft", "energy_above_hull_meV_per_atom": 35, "magnetic_order": "none"}, "notes_on_the_results": {"notes": ["The plasma frequency is 2.89 eV in the ab plane and 2.47 along c, with a root mean square of 2.76. On their own k-mesh, these sums have 0.21 states per eV and atom at the Fermi level.", "The resistivity times λ is 41.3 × 10⁻¹⁶ Ω m² in the ab plane and 51.4 along c, with a harmonic mean of 44.2.", "The remaining notes are on the crystal's structure and ground state.", "Another structure of this formula, one from OQMD in space group I4mm, lies 29 meV per atom below the crystal."]}, "run_times": {"this_property": ["r²SCAN single point with band energies, 2 runs (5 atoms, 288 k-points): 24 s (bands at 60 k-points) and 27 s (bands at 153 k-points) on 4 vCPUs (Intel Xeon).", "r²SCAN single point with band energies, 7 runs (5 atoms, 288 k-points): from 8 s (bands at 320 k-points) to 24 s (bands at 2,326 k-points) on 16 vCPUs, summing to 1.8 min.", "BoltzTraP2, band interpolation and Boltzmann transport, 5 runs (5 atoms, 4 bands): from 5 s (60 irreducible k-points) to 37 s (2,326 irreducible k-points) on 4 vCPUs (AMD EPYC), summing to 61 s.", "Together these used 36 vCPU-minutes."]}}